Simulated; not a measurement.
{"formula": "Pt6SnTe2", "space_group": "I4mm", "property": "band gap", "method": {"name": "HSE06, without phonons or spin–orbit coupling, but for the values that name the coupling", "program": "dft", "known_error": "In our tests HSE06 closed several narrow gaps, of up to 0.3 eV, and an optical one of 0.75 eV. A zero can also be false where the real crystal has a lower symmetry."}, "notes": ["The calculation keeps the crystal's symmetry, so it could miss a gap that needs orbitals or charges to order, or atoms to pair."], "values": {"band_gap_eV": 0.0, "band_gap_with_spin_orbit_eV": 0.0}, "structure": {"cell": {"a": 4.072, "c": 20.765}, "sites": [["Pt", "2a", 0, 0, 0], ["Pt", "2a", 0, 0, 0.2974], ["Pt", "4b", 0, 0.5, 0.0952], ["Pt", "4b", 0, 0.5, 0.403], ["Sn", "2a", 0, 0, 0.4964], ["Te", "2a", 0, 0, 0.1758], ["Te", "2a", 0, 0, 0.8126]], "relaxed_in": "r²SCAN", "starting_structure": "a guess, made by putting other elements into another crystal's structure, and relaxing or resizing it with learned potentials"}, "ground_state": {"method": "r²SCAN", "program": "dft", "energy_above_hull_meV_per_atom": 116, "band_gap_eV": 0.0, "band_gap_with_spin_orbit_eV": 0.0, "magnetic_order": "none"}, "notes_on_the_results": {"notes": ["When HSE06 is made self-consistent with spin–orbit coupling, there is still no gap."]}, "run_times": {"this_property": ["HSE06 single point with band energies (9 atoms, 147 k-points, bands at 10 k-points): 97 s on 16 vCPUs (Intel Xeon).", "HSE06 single point (9 atoms, 147 k-points): 15 s on 16 vCPUs (AMD EPYC).", "r²SCAN+SOC single point with band energies (9 atoms, 144 k-points, with a search for the band edges over many further k-points): 46 s on 16 vCPUs (Intel Xeon).", "HSE06+SOC single point with band energies (9 atoms, 147 k-points, bands at 5 k-points): 4.9 min on 32 vCPUs (Intel Xeon).", "Together these used 3.3 vCPU-hours."]}}